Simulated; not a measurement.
{"formula": "BaCoP2O7", "space_group": "P2_1/c", "property": "altermagnetism and spin splitting", "method": {"name": "r²SCAN+U (U = 2.3 eV on Co)", "program": "dft", "known_error": "Its classing of a given order agreed with a second analysis for all 137 antiferromagnets in our tests, so it is as sure as the calculated order and structure."}, "notes": ["These values belong to the calculated collinear order, which may well not be the real one, and another order would have others.", "The remaining notes are on the crystal's structure and ground state.", "In our tests on oxides, the gap in r²SCAN with a U missed measured ones by 0.5 eV on average, and was about as often too wide as too narrow.", "r²SCAN+U can choose the wrong magnetic order, or give one to a crystal that really has none."], "caution": "Some of these results are doubtful; see the notes after them.", "structure": {"cell": {"a": 5.516, "b": 8.435, "c": 13.921, "beta": 112.55}, "sites": [["Ba", "4e", 0.062, 0.1407, 0.2832], ["Co", "4e", 0.4235, 0.1564, 0.6095], ["P", "4e", 0.2015, 0.6902, 0.0162], ["P", "4e", 0.4164, 0.5475, 0.6602], ["O", "4e", 0.073, 0.1649, 0.4849], ["O", "4e", 0.2197, 0.6728, 0.9102], ["O", "4e", 0.2753, 0.6267, 0.5471], ["O", "4e", 0.293, 0.0779, 0.8048], ["O", "4e", 0.3026, 0.6254, 0.7333], ["O", "4e", 0.3413, 0.1265, 0.1473], ["O", "4e", 0.4052, 0.5896, 0.1005]], "relaxed_in": "r²SCAN+U (U = 2.3 eV on Co)", "starting_structure": "a guess, made by putting other elements into a known structure and scaling its cell"}, "values": {"is_altermagnet": false, "largest_spin_moment_within_a_sphere_μB": 2.6, "best_other_order_less_best_altermagnet_meV_per_magnetic_atom": -0.2}, "ground_state": {"method": "r²SCAN+U", "program": "dft", "energy_above_hull_meV_per_atom": 7, "magnetic_order": "antiferromagnetic", "kind_of_order_is_decided_in_this_method": false}, "notes_on_the_results": {"notes": ["In the calculated order, spins are opposed in all of the Co–Co pairs at 4.35 Å and in all at 5.21 Å. The real crystal's pattern can be another.", "It isn't an altermagnet, since an inversion takes one spin's atoms to the other's, which makes the two spins' bands the same at every k-point. Of the orders that were searched, the best altermagnet lies within 0.5 meV per Co of it, which is too close to rank. That compares the best order of each sort on the structure and k-points of the search's rougher runs, and so leaves out what each gains by relaxing.", "The remaining notes are on the crystal's structure and ground state.", "The crystal lies 7 meV per atom above another structure of this formula, a measured one (COD 1001375) in space group P-1.", "The magnetic order is undecided, since the lowest states are too close to rank with confidence."]}}